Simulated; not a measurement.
{"material": "amorphous SiO₂/largely crystalline HfO₂ with an oxide layer of 75% Y and 25% Ge", "family": "dipole layers between amorphous silica and largely crystalline hafnia", "design": {"dopant": "Y", "codopant": "Ge", "share": 25}, "added_cations_1e14_per_cm2": {"Ge": 1.81, "Y": 5.44}, "method": "Learned potentials made this structure. NEP89 quenched the two films, and PET-MAD relaxed them, and then, with every mass set to 25 u, melted the middle of the stack at 5000 K, held it at 3200 K for 4.5 ps, cooled it to 1400 K in 9 ps and then to 100 K, and relaxed it. r²SCAN at 500 eV (PAW, Γ point, dipole correction) then relaxed it for up to 12 steps, towards 0.12 eV/Å. Atoms tagged 0 stayed where the potentials put them, and those tagged 2 moved as one body. The undoped stacks' and crystalline oxides' values were calculated beforehand in the DFT code, with the same PAW files. A threshold shift is the vacuum step of a blank, which is the same stack with a layer of HfO₂, less this stack's.", "check_against_measurements": "This method missed its check: for six elements, differences between mean shifts were 0.32 V off, where 0.25 was allowed and predicting no change gives 0.44. That supports a large change's direction, and not its size. The other quantities are unchecked. No measured shift was compared for Ge. Measured with Y alone, in other stacks: −0.14 V for 0.1 nm of its oxide, and −0.22 V for 0.7 nm (Zheng et al., IEEE Transactions on Electron Devices, 2022).", "limits": "There is no silicon channel, gate metal or fixed charge, and the layer was put at the interface by hand. The potentials have no explicit long-range electrostatics. PET-MAD's energies favour large dipoles more than r²SCAN's do, so it probably exaggerates differences between layers. The slab's free faces can set its gap. The melt's height is fixed by an assumed volume for each oxide, which the added thickness mostly repeats.", "note": "This is one small glass. Its step scatters from glass to glass by 0.6 to 1.2 V, depending on the layer, so only the mean of many is a prediction. A state's shares are as the DFT code divides it among the atoms, and another division would give other shares.", "zero_of_the_shifts": "The blank only adds HfO₂ to HfO₂, which should shift nothing, yet its vacuum step lies 0.26 ± 0.05 V from that of the stack with no layer, for an unknown cause. So the zero of these shifts is unsure by about that much, and those from the blank were mostly more negative than the measured ones.", "threshold_shift_of_all_cells_V": {"mean": -0.322, "standard_error": 0.075, "cells": 128, "mean_from_the_stack_with_no_layer": -0.057}, "r2SCAN": {"vacuum_step_hafnia_less_silica_eV": 0.641, "slab_gap_eV": 4.278, "highest_filled_state_shares": {"Si": 0.0, "O": 0.95, "Hf": 0.04, "Y": 0.0, "Ge": 0.0}, "lowest_empty_state_shares": {"Si": 0.12, "O": 0.65, "Hf": 0.05, "Y": 0.06, "Ge": 0.12}, "threshold_shift_V": -1.037, "largest_force_left_eV_per_angstrom": 0.098, "dopants": {"Ge": {"effective_coordination_number": 4.26, "oxygen_bond_angstrom": 1.785, "share_of_its_oxygens_on_Si": 0.5, "share_of_its_oxygens_on_Hf": 0.38}, "Y": {"effective_coordination_number": 5.55, "oxygen_bond_angstrom": 2.28, "share_of_its_oxygens_on_Si": 0.37, "share_of_its_oxygens_on_Hf": 0.78}}, "Si_O_Si_bridges": 41, "oxygens_on_one_Si": 14, "O_O_bonds": 0}, "structure_from_the_learned_potentials": {"cell_angstrom": [10.5, 10.5, 30.0], "elements": "Si O O Si Si Si Si O O Si Si O Si O O O O O O Si O O Si O O O O Si O Si O Si O O O O O O Si O O O Si O Si O Si Si O Si O Si Si O O Si O O O O O O O Si O Si O O O O O O O O O O Hf O O O O O O Hf Hf O Hf Hf Hf Hf O Hf O O Hf Hf Hf O O O O O O Hf Hf O O O O O O O Hf O O Hf O O O O O Hf O Hf O O O O O O O Hf O Hf O Hf Hf O O O Hf O Hf Hf Y O O Ge O O Y O O Ge O Y O O Y O Y O O O Y", "tags": "111001111100101010001101100110101000101010111000011100101001101101110101111211211211111112111211211121221121112122111221211122121221121121112211111111111111111111111", "positions_angstrom": [[0.128, 0.699, 12.43], [1.026, 8.792, 15.483], [3.314, 7.869, 11.227], [3.596, 3.694, 6.521], [5.059, 10.08, 8.341], [7.399, 7.488, 13.782], [9.39, 2.343, 16.356], [9.904, 9.772, 12.146], [9.566, 1.78, 11.857], [1.772, 7.372, 11.432], [6.963, 6.134, 8.108], [6.933, 4.547, 8.399], [9.917, 9.207, 10.639], [4.485, 0.013, 5.13], [8.369, 3.685, 13.169], [4.47, 0.942, 7.644], [3.856, 5.118, 19.874], [0.477, 1.61, 7.788], [4.698, 9.013, 7.193], [1.615, 8.083, 6.98], [4.466, 6.064, 16.489], [10.208, 5.782, 9.25], [4.222, 6.594, 6.474], [10.432, 4.158, 11.375], [7.772, 7.108, 12.226], [10.227, 4.294, 7.13], [6.672, 10.283, 8.507], [4.353, 9.052, 11.032], [4.029, 4.26, 10.69], [5.058, 1.201, 6.127], [5.653, 4.018, 13.084], [3.952, 9.093, 5.729], [10.064, 10.44, 9.608], [4.401, 7.62, 5.193], [2.312, 8.982, 5.77], [0.42, 6.954, 6.907], [1.494, 7.623, 13.004], [8.428, 6.353, 7.406], [4.257, 3.115, 9.535], [5.656, 6.439, 7.216], [1.747, 5.845, 10.888], [4.059, 3.789, 8.068], [2.992, 1.204, 11.484], [3.379, 1.822, 10.039], [7.204, 3.246, 9.29], [4.502, 2.638, 5.677], [7.608, 0.792, 7.608], [0.862, 3.185, 7.605], [8.03, 2.126, 8.48], [7.23, 7.762, 10.841], [0.682, 8.183, 10.55], [0.712, 4.85, 10.128], [9.959, 5.845, 7.646], [2.048, 3.235, 6.505], [8.479, 8.587, 10.266], [10.395, 0.1, 8.041], [6.768, 6.865, 9.573], [1.39, 3.783, 9.032], [3.802, 5.15, 5.872], [4.192, 9.654, 9.58], [3.971, 10.384, 11.96], [8.996, 0.065, 7.179], [8.411, 7.09, 14.989], [2.011, 7.857, 14.529], [0.916, 9.347, 7.78], [9.096, 3.308, 11.775], [5.782, 2.588, 9.688], [5.893, 8.652, 11.335], [6.688, 1.162, 6.292], [1.482, 0.713, 11.476], [2.917, 7.122, 7.388], [5.896, 6.9, 13.969], [4.791, 7.333, 19.044], [1.213, 3.977, 20.485], [1.467, 0.968, 20.599], [6.781, 0.314, 24.87], [7.794, 3.25, 19.466], [3.989, 3.646, 15.814], [8.711, 6.09, 23.23], [9.245, 7.534, 21.128], [9.716, 0.822, 16.95], [9.975, 4.05, 22.488], [6.206, 4.471, 18.236], [0.069, 0.76, 18.841], [8.527, 8.298, 19.301], [6.53, 4.082, 20.749], [2.776, 6.876, 19.573], [6.005, 5.932, 19.925], [0.194, 2.459, 21.532], [5.309, 5.89, 23.739], [9.436, 8.305, 17.402], [5.633, 2.38, 21.821], [8.851, 3.353, 17.584], [3.622, 9.482, 23.698], [5.984, 10.216, 19.951], [10.403, 5.873, 21.689], [7.648, 7.668, 22.523], [4.037, 10.474, 20.853], [3.26, 2.32, 12.63], [1.795, 0.081, 18.041], [6.694, 4.892, 24.713], [2.15, 4.919, 17.622], [0.414, 7.591, 22.993], [5.541, 9.933, 23.679], [4.136, 4.435, 17.763], [6.97, 8.581, 20.717], [7.455, 2.757, 22.78], [6.07, 6.388, 21.899], [5.942, 9.988, 16.084], [2.998, 7.954, 21.13], [2.033, 2.554, 22.614], [0.741, 6.454, 19.455], [2.786, 0.625, 22.442], [6.107, 7.961, 23.85], [8.148, 2.115, 15.366], [4.998, 5.323, 14.719], [10.002, 9.62, 19.976], [6.427, 0.346, 22.062], [4.667, 4.177, 22.716], [9.308, 1.931, 20.06], [3.555, 6.622, 24.241], [2.956, 4.075, 21.639], [3.877, 2.496, 20.722], [0.681, 7.302, 17.039], [8.59, 9.348, 23.141], [9.934, 0.882, 22.585], [10.115, 5.594, 17.04], [8.946, 2.478, 24.819], [9.242, 4.614, 19.974], [1.882, 5.716, 22.207], [4.502, 1.368, 23.266], [7.722, 9.023, 16.217], [7.679, 6.5, 18.981], [8.223, 1.006, 23.7], [4.638, 10.385, 18.369], [10.239, 9.323, 22.007], [8.348, 4.133, 23.914], [2.434, 7.853, 17.844], [3.545, 8.346, 14.688], [6.655, 7.576, 16.793], [2.505, 7.749, 22.997], [1.5, 9.68, 22.746], [3.16, 1.037, 19.271], [0.305, 4.391, 18.639], [1.431, 0.485, 15.794], [7.409, 9.737, 18.417], [1.624, 6.469, 15.33], [7.071, 3.011, 14.179], [0.918, 2.513, 18.384], [3.547, 0.565, 15.381], [4.545, 8.318, 17.054], [8.032, 3.607, 10.604], [0.567, 0.863, 13.922], [4.052, 3.873, 12.395], [7.26, 9.104, 14.095], [7.87, 5.672, 16.814], [6.721, 4.373, 15.335], [3.258, 4.964, 13.539], [5.12, 10.045, 14.047], [0.294, 2.889, 15.736], [5.064, 1.528, 16.445], [5.938, 1.649, 14.213], [6.487, 1.662, 19.884], [3.919, 2.462, 18.071], [1.883, 4.323, 15.421]]}, "structure_after_r2SCAN": {"cell_angstrom": [10.5, 10.5, 30.0], "elements": "Si O O Si Si Si Si O O Si Si O Si O O O O O O Si O O Si O O O O Si O Si O Si O O O O O O Si O O O Si O Si O Si Si O Si O Si Si O O Si O O O O O O O Si O Si O O O O O O O O O O Hf O O O O O O Hf Hf O Hf Hf Hf Hf O Hf O O Hf Hf Hf O O O O O O Hf Hf O O O O O O O Hf O O Hf O O O O O Hf O Hf O O O O O O O Hf O Hf O Hf Hf O O O Hf O Hf Hf Y O O Ge O O Y O O Ge O Y O O Y O Y O O O Y", "tags": "111001111100101010001101100110101000101010111000011100101001101101110101111211211211111112111211211121221121112122111221211122121221121121112211111111111111111111111", "positions_angstrom": [[0.158, 0.689, 12.446], [1.162, 8.884, 15.477], [3.397, 7.836, 11.215], [3.596, 3.694, 6.521], [5.059, 10.08, 8.341], [7.496, 7.527, 13.771], [9.478, 2.416, 16.349], [9.927, 9.768, 12.132], [9.616, 1.776, 11.845], [1.84, 7.392, 11.43], [6.963, 6.134, 8.108], [6.933, 4.547, 8.399], [9.973, 9.206, 10.629], [4.485, 0.013, 5.13], [8.445, 3.702, 13.163], [4.47, 0.942, 7.644], [3.995, 5.213, 19.87], [0.477, 1.61, 7.788], [4.698, 9.013, 7.193], [1.615, 8.083, 6.98], [4.571, 6.138, 16.47], [10.223, 5.792, 9.246], [4.222, 6.594, 6.474], [10.459, 4.161, 11.357], [7.862, 7.137, 12.207], [10.227, 4.294, 7.13], [6.672, 10.283, 8.507], [4.414, 9.042, 11.031], [4.043, 4.257, 10.695], [5.058, 1.201, 6.127], [5.727, 4.047, 13.061], [3.952, 9.093, 5.729], [10.096, 10.457, 9.61], [4.401, 7.62, 5.193], [2.312, 8.982, 5.77], [0.42, 6.954, 6.907], [1.572, 7.69, 12.995], [8.428, 6.353, 7.406], [4.261, 3.116, 9.543], [5.656, 6.439, 7.216], [1.766, 5.864, 10.884], [4.059, 3.789, 8.068], [3.04, 1.196, 11.496], [3.392, 1.811, 10.036], [7.212, 3.249, 9.297], [4.502, 2.638, 5.677], [7.608, 0.792, 7.608], [0.862, 3.185, 7.605], [8.03, 2.126, 8.48], [7.296, 7.767, 10.826], [0.767, 8.221, 10.535], [0.733, 4.867, 10.125], [9.959, 5.845, 7.646], [2.048, 3.235, 6.505], [8.554, 8.56, 10.218], [10.395, 0.1, 8.041], [6.797, 6.869, 9.567], [1.39, 3.783, 9.032], [3.802, 5.15, 5.872], [4.206, 9.636, 9.577], [4.028, 10.378, 11.949], [8.996, 0.065, 7.179], [8.52, 7.111, 14.955], [2.12, 7.938, 14.514], [0.916, 9.347, 7.78], [9.136, 3.3, 11.766], [5.789, 2.59, 9.683], [5.965, 8.671, 11.302], [6.688, 1.162, 6.292], [1.534, 0.693, 11.52], [2.917, 7.122, 7.388], [5.997, 6.93, 13.942], [4.91, 7.422, 19.026], [1.349, 4.054, 20.474], [1.597, 1.075, 20.575], [6.908, 0.407, 24.862], [7.917, 3.358, 19.459], [4.074, 3.72, 15.823], [8.838, 6.184, 23.221], [9.368, 7.626, 21.121], [9.82, 0.911, 16.965], [10.102, 4.143, 22.48], [6.333, 4.574, 18.221], [0.199, 0.862, 18.849], [8.654, 8.387, 19.294], [6.645, 4.178, 20.731], [2.9, 6.96, 19.569], [6.13, 6.036, 19.918], [0.329, 2.555, 21.547], [5.436, 5.984, 23.731], [9.544, 8.373, 17.38], [5.756, 2.479, 21.813], [8.943, 3.442, 17.56], [3.749, 9.575, 23.689], [6.117, 10.312, 19.94], [10.523, 5.975, 21.702], [7.775, 7.762, 22.515], [4.172, 10.577, 20.841], [3.349, 2.308, 12.629], [1.913, 0.176, 18.03], [6.82, 4.985, 24.705], [2.28, 5.028, 17.648], [0.54, 7.685, 22.985], [5.668, 10.026, 23.671], [4.265, 4.523, 17.763], [7.098, 8.676, 20.7], [7.582, 2.85, 22.772], [6.21, 6.48, 21.882], [6.04, 10.06, 16.073], [3.154, 8.032, 21.127], [2.16, 2.647, 22.606], [0.864, 6.553, 19.454], [2.912, 0.719, 22.434], [6.234, 8.054, 23.841], [8.211, 2.176, 15.387], [5.073, 5.378, 14.709], [10.108, 9.728, 19.975], [6.554, 0.439, 22.054], [4.794, 4.271, 22.708], [9.466, 2.059, 20.039], [3.682, 6.715, 24.233], [3.083, 4.169, 21.636], [4.003, 2.586, 20.716], [0.806, 7.386, 17.038], [8.717, 9.441, 23.132], [10.061, 0.975, 22.576], [10.261, 5.663, 17.022], [9.073, 2.571, 24.811], [9.367, 4.717, 19.974], [2.009, 5.81, 22.199], [4.629, 1.461, 23.258], [7.819, 9.102, 16.215], [7.802, 6.594, 18.963], [8.35, 1.1, 23.692], [4.767, 10.484, 18.357], [10.364, 9.419, 22.009], [8.474, 4.226, 23.906], [2.555, 7.944, 17.842], [3.66, 8.41, 14.631], [6.762, 7.646, 16.764], [2.632, 7.843, 22.989], [1.627, 9.774, 22.737], [3.289, 1.131, 19.256], [0.435, 4.475, 18.652], [1.53, 0.582, 15.803], [7.517, 9.799, 18.384], [1.752, 6.558, 15.328], [7.146, 3.065, 14.19], [1.053, 2.613, 18.324], [3.642, 0.627, 15.367], [4.66, 8.402, 17.053], [8.059, 3.591, 10.601], [0.562, 0.843, 13.946], [4.119, 3.878, 12.408], [7.346, 9.142, 14.078], [7.994, 5.748, 16.808], [6.796, 4.435, 15.324], [3.327, 4.986, 13.532], [5.212, 10.107, 14.043], [0.367, 2.95, 15.686], [5.158, 1.596, 16.432], [6.019, 1.702, 14.204], [6.656, 1.746, 19.873], [4.057, 2.555, 18.069], [1.948, 4.409, 15.464]]}, "run_times": ["melt and quench of 2 cells with the learned potential PET-MAD, 64 runs (165 atoms): 2,286 to 6,324 s each on 4 vCPUs (AMD EPYC, Intel Xeon).", "r²SCAN relaxation, 128 runs (165 atoms): 93 to 1,275 s each on 16 vCPUs (AMD EPYC, Intel Xeon).", "HSE06 single point, 4 runs (165 atoms): 415 to 929 s each on 16 vCPUs (AMD EPYC, Intel Xeon)."]}